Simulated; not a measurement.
{"formula": "Ca2La8Cr5Ti5O30", "space_group": "P-1", "property": "effective masses", "method": {"name": "r²SCAN+U without spin–orbit coupling or phonons, as the bare bands' conductivity masses, averaged over each edge's carriers at 300 K", "program": "The DFT code and BoltzTraP2 26.3.1"}, "notes": ["A carrier's mass is the harmonic mean over directions.", "The distance to the next band is the least at one k-point, among the states within 0.1 eV of the edge.", "A density-of-states mass is that of one band with both spins which would hold as many carriers.", "The moments are held in their order, which a real crystal may have lost at 300 K. Another order, even of nearly the same energy, can halve or double a heavy mass.", "Values are capped at 50 mₑ. A heavier mass is only rough, and the interpolation's noise can make it far too light.", "These masses can depend strongly on the U, and with the same U two codes differed by a quarter in one of our tests. Real carriers in such a crystal may hop as small polarons, which are left out.", "Coordinates of k are in the reciprocal axes of the conventional cell.", "The remaining notes are on the crystal's structure and ground state.", "In our tests on oxides, the gap in r²SCAN with a U missed measured ones by 0.5 eV on average, and was about as often too wide as too narrow.", "r²SCAN+U can choose the wrong magnetic order, or give one to a crystal that really has none."], "caution": "Some of these results are doubtful; see the notes after them.", "structure": {"cell": {"a": 5.544, "b": 5.568, "c": 22.478, "alpha": 89.9, "beta": 97.37, "gamma": 119.9}, "sites": [["Ca", "2i", 0.0984, 0.5457, 0.6584], ["La", "2i", 0.1042, 0.0539, 0.1493], ["La", "2i", 0.2854, 0.143, 0.4471], ["La", "2i", 0.3017, 0.6529, 0.9502], ["La", "2i", 0.5028, 0.2552, 0.753], ["Cr", "1a", 0, 0, 0], ["Cr", "2i", 0.1995, 0.601, 0.8007], ["Cr", "2i", 0.4011, 0.7002, 0.0993], ["Ti", "1g", 0, 0.5, 0.5], ["Ti", "2i", 0.201, 0.0986, 0.3001], ["Ti", "2i", 0.4072, 0.205, 0.602], ["O", "2i", -0.0568, 0.2631, 0.7476], ["O", "2i", 0.0988, 0.1184, 0.6458], ["O", "2i", 0.0727, 0.8218, 0.7514], ["O", "2i", 0.1313, 0.7805, 0.0495], ["O", "2i", 0.1124, 0.4962, 0.1519], ["O", "2i", 0.2576, 0.3425, 0.0523], ["O", "2i", 0.1704, 0.8847, 0.5436], ["O", "2i", 0.2592, 0.6875, 0.4412], ["O", "2i", 0.2944, 0.4185, 0.5467], ["O", "2i", 0.3284, 0.3789, 0.8506], ["O", "2i", 0.3093, 0.0952, 0.9528], ["O", "2i", 0.4566, 0.9432, 0.8535], ["O", "2i", 0.3357, 0.4628, 0.3454], ["O", "2i", 0.4917, 0.3065, 0.2453], ["O", "2i", 0.4866, 0.029, 0.3497]], "relaxed_in": "r²SCAN+U (U = 1 eV on Cr and 1.4 eV on Ti)", "starting_structure": "a calculated one from the Materials Project"}, "values": {"electron_mass_mₑ": 2.3, "electron_masses_by_direction_mₑ": {"at 13° from a": 1.3, "at 14° from the normal to the ac plane": 2.0, "normal to the ab plane": "over 50"}, "electron_density_of_states_mass_mₑ": 1.3, "effective_density_of_conduction_states_at_300_K_per_cm3": 3.5e+19, "conduction_bottom_at": "Γ", "distance_to_the_next_conduction_band_of_its_spin_eV": 0.11, "distance_to_the_conduction_bottom_of_the_other_spin_eV": 0.31, "hole_mass_mₑ": 6.0, "hole_masses_by_direction_mₑ": {"at 10° from a": 2.9, "at 11° from the normal to the ac plane": 6.5, "normal to the ab plane": "over 50"}, "hole_density_of_states_mass_mₑ": 5.0, "effective_density_of_valence_states_at_300_K_per_cm3": 2.8e+20, "valence_top_at": "near k = (−0.63, 0.33, 0.38)", "distance_to_the_next_valence_band_of_its_spin_eV": 0.01, "distance_to_the_valence_top_of_the_other_spin_eV": 1.98}, "ground_state": {"method": "r²SCAN+U", "program": "dft", "energy_above_hull_meV_per_atom": 11, "magnetic_order": "ferrimagnetic"}, "notes_on_the_results": {"notes": ["Electrons, whose edge lies at Γ: 1.29 mₑ at 13° from a, 1.96 at 14° from the normal to the ac plane and 890 normal to the ab plane, with a harmonic mean of 2.33. Their density-of-states mass, that of one band with both spins which would hold as many carriers as all their valleys do, is 1.26 mₑ. At the edge's own wavevector, the next band of its spin lies 0.29 eV higher. Among the states within 0.1 eV of the edge, that vertical distance falls to about 0.11 eV. The other spin's edge lies about 0.31 eV higher.", "Holes, whose edge lies at a point near k = (−0.63, 0.33, 0.38): 2.89 mₑ at 10° from a, 6.45 at 11° from the normal to the ac plane and 3500 normal to the ab plane, with a harmonic mean of 5.98. Their density-of-states mass, that of one band with both spins which would hold as many carriers as all their valleys do, is 5.01 mₑ. At the edge's own wavevector, the next band of its spin lies 0.08 eV lower. Among the states within 0.1 eV of the edge, that vertical distance falls to about 0.01 eV. The other spin's edge lies about 1.98 eV lower.", "The gap of these bands, 0.42 eV, is well under HSE06's, 1.08, but HSE06 can overstate the gaps of such compounds, so either may be the nearer.", "The real crystal may be a metal, without these band edges.", "The remaining notes are on the crystal's structure and ground state.", "The crystal's relaxation moved far from the starting structure.", "The lowest calculated mixture of competing phases rests on the fitted energy of Cr, with which that metal's compounds are usually off by 0.1 eV for each of its atoms, and seldom by over 0.3. Alloys and other metal-rich compounds of Cr are left out in r²SCAN+U, and one of them might lower the mixture."], "on_the_method": {"known_error": "We have no test on magnets or on bands as narrow as its holes', whose masses depend strongly on the functional and the U, and whose real carriers often hop as small polarons."}}, "run_times": {"this_property": ["r²SCAN+U single point with band energies, 9 runs (50 atoms, 98 k-points, spin-polarised): from 76 s (bands at 1 k-point) to 5.7 min (bands at 160 k-points) on 16 vCPUs, summing to 33 min.", "BoltzTraP2, band interpolation and Boltzmann transport (50 atoms, 10 bands, 428 irreducible k-points): 5 s on 4 vCPUs (AMD EPYC).", "Together these used 8.7 vCPU-hours."]}}